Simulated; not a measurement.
{"formula": "ZnZrF6", "space_group": "R-3", "property": "Bader charges", "method": {"name": "r²SCAN, with Bader's analysis of the density", "program": "our DFT code", "known_error": "In our tests on over 100 crystals, our DFT code's and VASP's mean charges of an element differed by 0.01 e in the median, and by about 0.3 e at most, in perchlorates, where our DFT code's match a calculation with all the electrons."}, "notes": ["A Bader charge is not an oxidation state: in a salt it's usually smaller, and in an alloy it also counts how the atoms share the space.", "Our own script averages the atoms' charges, and gives any maximum of the density on a bond between two like atoms of a non-metal or metalloid to those atoms.", "The remaining notes are on the crystal's structure and ground state.", "The gap of a halide in r²SCAN is typically 25 to 35% too narrow, by our tests."], "structure": {"cell": {"a": 5.379, "c": 14.042}, "sites": [["Zn", "3a", 0, 0, 0], ["Zr", "3b", 0, 0, 0.5], ["F", "18f", 0.0004, 0.4009, 0.7503]], "relaxed_in": "r²SCAN", "starting_structure": "a calculated one from the Open Quantum Materials Database"}, "values": {"mean_charges_e": {"Zn": 1.57, "Zr": 2.91, "F": -0.75}, "mean_basin_volumes_Å3": {"Zn": 8.4, "Zr": 9.9, "F": 15.9}}, "ground_state": {"method": "r²SCAN", "program": "our DFT code", "energy_above_hull_meV_per_atom": 15, "magnetic_order": "none"}, "notes_on_the_results": {"notes": ["The basins leave out 3% of the cell, where the density is under 0.001 electrons per bohr³."]}, "run_times": {"this_property": ["Our DFT code, r²SCAN single point with Bader charges (8 atoms, 7×7×7 k-mesh): 8 s on 4 vCPUs (AMD EPYC)."]}}